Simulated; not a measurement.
{"formula": "Mn(OH)Cl", "space_group": "Pnma", "property": "Bader charges", "method": {"name": "r²SCAN+U+rVV10 (U = 1.7 eV on Mn), with Bader's analysis of the density", "program": "our DFT code", "known_error": "In our tests on over 100 crystals, our DFT code's and VASP's mean charges of an element differed by 0.01 e in the median, and by about 0.3 e at most, in perchlorates, where our DFT code's match a calculation with all the electrons."}, "notes": ["A Bader charge is not an oxidation state: in a salt it's usually smaller, and in an alloy it also counts how the atoms share the space.", "Our own script averages the atoms' charges, and gives any maximum of the density on a bond between two like atoms of a non-metal or metalloid to those atoms.", "The remaining notes are on the crystal's structure and ground state.", "In our tests on oxides of divalent Mn or Ni, the gap in r²SCAN with a U was mostly too narrow, by up to 1.8 eV.", "r²SCAN+U+rVV10 can choose the wrong magnetic order, or give one to a crystal that really has none."], "structure": {"cell": {"a": 6.005, "b": 3.514, "c": 10.655}, "sites": [["Mn", "4c", 0.2246, 0.25, 0.0139], ["O", "4c", 0.4173, 0.25, 0.5929], ["H", "4c", 0.4296, 0.25, 0.6834], ["Cl", "4c", 0.0863, 0.25, 0.3616]], "relaxed_in": "r²SCAN+U+rVV10 (U = 1.7 eV on Mn)", "starting_structure": "a calculated one from the Open Quantum Materials Database"}, "values": {"mean_charges_e": {"Mn": 1.52, "O": -1.34, "H": 0.59, "Cl": -0.77}, "mean_basin_volumes_Å3": {"Mn": 10.8, "O": 15.2, "H": 2.5, "Cl": 27.7}}, "ground_state": {"method": "r²SCAN+U+rVV10", "program": "our DFT code", "energy_above_hull_meV_per_atom": 0, "magnetic_order": "antiferromagnetic"}, "run_times": {"this_property": ["Our DFT code, r²SCAN+U+rVV10 single point with Bader charges (32 atoms, 100 k-points, spin-polarised): 40 s on 16 vCPUs (AMD EPYC)."]}}